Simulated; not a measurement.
{"formula": "Sr6Co3ScO12", "space_group": "P1", "property": "Bader charges", "method": {"name": "r²SCAN+U (U = 2.3 eV on Co), with Bader's analysis of the density", "program": "our DFT code", "known_error": "In our tests on over 100 crystals, our DFT code's and VASP's mean charges of an element differed by 0.01 e in the median, and by about 0.3 e at most, in perchlorates, where our DFT code's match a calculation with all the electrons."}, "notes": ["Sites are numbered by element in the order of the structure's list, and are given only where an element's atoms differ by 0.05 e or more.", "A Bader charge is not an oxidation state: in a salt it's usually smaller, and in an alloy it also counts how the atoms share the space.", "Our own script averages the atoms' charges, and gives any maximum of the density on a bond between two like atoms of a non-metal or metalloid to those atoms.", "The remaining notes are on the crystal's structure and ground state.", "In our tests on oxides, the gap in r²SCAN with a U missed measured ones by 0.5 eV on average, and was about as often too wide as too narrow.", "r²SCAN+U can choose the wrong magnetic order, or give one to a crystal that really has none.", "With a U, an order of the d orbitals can distort a crystal far more than it really does."], "caution": "The crystal's structure or ground state is in some doubt; see the notes after the results.", "structure": {"cell": {"a": 6.563, "b": 6.576, "c": 6.587, "alpha": 93.36, "beta": 93.43, "gamma": 93.48}, "sites": [["Sr", "1a", 0, 0, 0], ["Sr", "1a", 0.1294, 0.8692, 0.5035], ["Sr", "1a", 0.3663, 0.3647, 0.266], ["Sr", "1a", 0.4982, 0.2353, 0.7648], ["Sr", "1a", 0.6316, 0.7346, 0.6346], ["Sr", "1a", 0.8701, 0.4957, 0.1319], ["Co", "1a", 0.2476, 0.6141, 0.8838], ["Co", "1a", 0.752, 0.1164, 0.3846], ["Co", "1a", 0.9969, 0.3717, 0.6306], ["Sc", "1a", 0.4996, 0.8657, 0.134], ["O", "1a", 0.0316, 0.2066, 0.3488], ["O", "1a", 0.1568, 0.3349, 0.9172], ["O", "1a", 0.2143, 0.7084, 0.1668], ["O", "1a", 0.2752, 0.5183, 0.6035], ["O", "1a", 0.3427, 0.8975, 0.8473], ["O", "1a", 0.4678, 0.0234, 0.4205], ["O", "1a", 0.5319, 0.5798, 0.9759], ["O", "1a", 0.6564, 0.1519, 0.1018], ["O", "1a", 0.7224, 0.3972, 0.4798], ["O", "1a", 0.7849, 0.8328, 0.2919], ["O", "1a", 0.8452, 0.0866, 0.6641], ["O", "1a", 0.9672, 0.6483, 0.7919]], "relaxed_in": "r²SCAN+U (U = 2.3 eV on Co)", "starting_structure": "a guess, made by putting other elements into another crystal's structure, and relaxing or resizing it with learned potentials"}, "values": {"mean_charges_e": {"Sr": 1.58, "Co": 1.47, "Sc": 2.0, "O": -1.32}, "charges_of_unlike_sites_e": {"Co1": 1.41, "Co2": 1.41, "Co3": 1.59, "O1": -1.3, "O2": -1.3, "O3": -1.36, "O4": -1.28, "O5": -1.36, "O6": -1.36, "O7": -1.36, "O8": -1.36, "O9": -1.29, "O10": -1.35, "O11": -1.29, "O12": -1.3}, "mean_basin_volumes_Å3": {"Sr": 15.7, "Co": 7.9, "Sc": 8.8, "O": 13.0}}, "ground_state": {"method": "r²SCAN+U", "program": "our DFT code", "energy_above_hull_meV_per_atom": 1, "magnetic_order": "antiferromagnetic", "kind_of_order_is_decided_in_this_method": false}, "notes_on_the_results": {"notes": ["The remaining notes are on the crystal's structure and ground state.", "The crystal's structure is within 0.1 Å of space group R32.", "The crystal's relaxation began in space group R32 with 22 atoms in the primitive cell, and didn't keep that symmetry."]}, "run_times": {"this_property": ["Our DFT code, r²SCAN+U single point with Bader charges (44 atoms, 64 k-points, spin-polarised): 5.8 min on 16 vCPUs (AMD EPYC)."]}}